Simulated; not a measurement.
{"formula": "InAlSe2", "space_group": "I4/mcm", "property": "electric field gradients and quadrupole couplings", "method": {"name": "r²SCAN+rVV10", "program": "dft", "known_error": "In our tests on 74 crystals, 83 quadrupole couplings of various elements lay typically 10% from the measured ones, and within 25% four times in five, though small ones can be far off."}, "notes": ["The gradients are for atoms at rest. Vzz is the tensor's principal value of largest size. A coupling is the size of eQVzz/h, for the isotope's tabulated quadrupole moment Q (Stone, IAEA, INDC(NDS)-0833, 2021).", "Spin–orbit coupling is left out, which can move the gradients at and beside In. In our tests it moved some heavy elements' by next to nothing, and Bi's in Bi₂Se₃ by over half."], "caution": "Some of these results are doubtful; see the notes after them.", "values": {"sites": {"In": {"Vzz_1e21_V_per_m2": -23.5, "asymmetry": 0.0, "isotope": "115In", "quadrupole_coupling_size_MHz": 439, "highest_NQR_line_MHz": 73.2}, "Al": {"Vzz_1e21_V_per_m2": -0.37, "asymmetry": 0.0, "Vzz_axis": "along c", "isotope": "27Al", "quadrupole_coupling_size_MHz": 1.33, "highest_NQR_line_MHz": 0.399}, "Se": {"Vzz_1e21_V_per_m2": -3.96, "asymmetry": 0.48}}}, "structure": {"cell": {"a": 8.172, "c": 6.008}, "sites": [["In", "4c", 0, 0, 0], ["Al", "4b", 0, 0.5, 0.25], ["Se", "8h", 0.1608, 0.6608, 0]], "relaxed_in": "r²SCAN+rVV10", "starting_structure": "a calculated one from the Open Quantum Materials Database"}, "ground_state": {"method": "r²SCAN+rVV10", "program": "dft", "energy_above_hull_meV_per_atom": 0, "magnetic_order": "none"}, "notes_on_the_results": {"notes": ["By Löwdin's projections, Al's p orbital along the axis of Vzz holds 0.54 electrons, and the two across it 0.57 each on average. These counts move charge from anions to cations, so they compare only between sites with like neighbours, and to about 0.03 electron. In our tests an imbalance of under 0.2 electron followed the gradient poorly.", "At In and Se, a coarser mesh of k-points may change the gradient by up to a quarter, or by 0.04 × 10²¹ V/m² where it is small.", "The remaining notes are on the crystal's structure and ground state.", "An estimate puts this formula's other structure higher. It rests on a stored DFT result in the DFT code's r²SCAN, shifted by a fit to the scale of the DFT code's r²SCAN+rVV10. Only the shift depends on a structure that a learned potential relaxed."]}, "run_times": {"this_property": ["r²SCAN+rVV10 single point with electric field gradients, 2 runs (8 atoms): 9 s (11×11×11 k-mesh) and 11 s (2,048 k-points) on 16 vCPUs (AMD EPYC).", "r²SCAN+rVV10 single point (8 atoms, 8×8×8 k-mesh): 15 s on 4 vCPUs (AMD EPYC).", "Together these used 6.3 vCPU-minutes."]}}